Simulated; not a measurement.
{"formula": "La3NbO7", "space_group": "C222_1", "property": "phonon spectrum", "method": {"name": "harmonic phonons by finite displacements in r²SCAN", "program": "Our DFT code for the forces and phonopy 4.13 for the interpolation, with our own scripts for the force constants and sums", "known_error": "In our tests of r²SCAN, 11 of 136 crystals with a measured structure had an imaginary mode, and in 7 crystals whose lowest mode was at 20i to 73i cm⁻¹, VASP's lay within 9 cm⁻¹ of it."}, "notes": ["The force constants are from frozen waves at 6 distinct wavevectors, on a superlattice that is at least 13 Å across.", "The LO–TO splitting is from Born charges and ε∞ found by perturbation theory in our DFT code with r²SCAN.", "The optical frequencies at Γ are without the shift of the longitudinal modes.", "The zone's boundary is listed only where a wave doubles the cell.", "The dispersion's lines are in the reciprocal axes of the conventional cell, and run from Γ up to the wave that doubles the primitive cell. A point with * is interpolated, which is least sure for the lowest branches, and can make a real mode imaginary. At ζ = 0 the longitudinal modes have their shift for that direction.", "A negative frequency is an imaginary one.", "Wavevectors q are in the reciprocal axes of the conventional cell. After ≡ comes the shortest equivalent one.", "The remaining notes are on the crystal's structure and ground state.", "In a wide-gap oxide of Ti, V, Nb, Ta, Mo or W, the gap in r²SCAN is typically 0 to 15% below the measured edge of absorption, by our tests."], "caution": "Some of these results are doubtful; see the notes after them.", "values": {"has_imaginary_modes": true, "most_imaginary_frequency_cm-1": -64, "most_imaginary_at": "Γ", "highest_frequency_cm-1": 785, "optical_frequencies_at_gamma_cm-1": [-64, 54, 60, 74, 85, 86, 94, 100, 116, 120, 124, 127, 144, 150, 153, 163, 174, 179, 181, 182, 188, 203, 205, 218, 228, 243, 244, 250, 254, 258, 270, 270, 287, 295, 300, 302, 318, 324, 342, 344, 348, 357, 358, 368, 369, 387, 397, 402, 414, 424, 428, 441, 461, 462, 504, 512, 531, 536, 549, 555, 621, 710, 784], "highest_longitudinal_frequency_at_gamma_cm-1": 785, "frequencies_at_zone_boundary_cm-1": {"q = (1/2, 1/2, 0)": [-58, 43, 54, 66, 72, 73, 78, 92, 98, 99, 113, 115, 116, 125, 125, 138, 148, 156, 158, 162, 169, 183, 190, 198, 217, 217, 218, 226, 235, 251, 255, 258, 269, 270, 284, 288, 291, 309, 313, 318, 324, 342, 344, 355, 358, 367, 369, 374, 379, 393, 400, 423, 442, 448, 462, 498, 501, 512, 515, 531, 536, 552, 614, 669, 712, 783], "q = (1, 0, 0) ≡ (0, 1, 0)": [-58, 57, 62, 68, 73, 89, 89, 95, 96, 99, 100, 109, 116, 124, 124, 133, 137, 138, 156, 163, 169, 173, 193, 203, 214, 219, 225, 225, 231, 231, 241, 264, 270, 271, 284, 291, 302, 311, 325, 325, 329, 332, 346, 346, 352, 356, 372, 373, 379, 392, 426, 435, 444, 473, 478, 484, 487, 493, 519, 527, 538, 565, 632, 657, 716, 782], "q = (1/2, 1/2, 1/2)": [49, 49, 76, 76, 86, 86, 96, 96, 100, 100, 115, 115, 130, 130, 137, 137, 159, 159, 170, 170, 185, 185, 190, 190, 202, 202, 228, 228, 238, 238, 266, 266, 277, 277, 297, 297, 302, 302, 316, 316, 322, 322, 343, 343, 354, 354, 369, 369, 397, 397, 402, 402, 437, 437, 487, 487, 502, 502, 530, 530, 578, 578, 611, 611, 757, 757], "q = (0, 0, 1/2)": [54, 54, 69, 69, 74, 74, 94, 94, 106, 106, 116, 116, 125, 125, 145, 145, 153, 153, 160, 160, 179, 179, 189, 189, 211, 211, 220, 220, 232, 232, 264, 264, 286, 286, 296, 296, 304, 304, 317, 317, 324, 324, 346, 346, 366, 366, 376, 376, 394, 394, 413, 413, 427, 427, 484, 484, 490, 490, 517, 517, 587, 587, 597, 597, 758, 758], "q = (1, 0, 1/2) ≡ (0, 1, 1/2)": [60, 60, 82, 82, 85, 85, 96, 96, 102, 102, 108, 108, 126, 126, 128, 128, 139, 139, 166, 166, 182, 182, 201, 201, 208, 208, 226, 226, 228, 228, 263, 263, 288, 288, 290, 290, 300, 300, 320, 320, 324, 324, 344, 344, 357, 357, 376, 376, 385, 385, 410, 410, 443, 443, 490, 490, 502, 502, 535, 535, 583, 583, 603, 603, 758, 758]}, "dispersion_cm-1": {"(ζ, 0, 0)": {"ζ = 0": [-64, 0, 0, 0, 55, 62, 74, 85, 86, 94, 116, 120, 124, 127, 134, 144, 153, 163, 174, 179, 180, 181, 185, 188, 203, 205, 218, 228, 243, 247, 250, 254, 258, 270, 270, 287, 295, 301, 302, 318, 342, 344, 347, 357, 358, 368, 369, 387, 397, 402, 414, 420, 424, 441, 461, 462, 504, 510, 512, 536, 545, 549, 621, 662, 710, 785], "ζ = 1/2*": [-59, 50, 50, 58, 61, 72, 89, 92, 96, 106, 112, 115, 119, 119, 132, 138, 150, 150, 158, 170, 170, 182, 191, 199, 206, 216, 221, 226, 241, 252, 253, 253, 261, 267, 288, 291, 301, 306, 316, 320, 330, 335, 343, 348, 358, 366, 368, 372, 387, 390, 401, 429, 438, 453, 457, 492, 506, 510, 515, 534, 536, 556, 637, 642, 713, 783], "ζ = 1": [-58, 57, 62, 68, 73, 89, 89, 95, 96, 99, 100, 109, 116, 124, 124, 133, 137, 138, 156, 163, 169, 173, 193, 203, 214, 219, 225, 225, 231, 231, 241, 264, 270, 271, 284, 291, 302, 311, 325, 325, 329, 332, 346, 346, 352, 356, 372, 373, 379, 392, 426, 435, 444, 473, 478, 484, 487, 493, 519, 527, 538, 565, 632, 657, 716, 782]}, "(0, ζ, 0)": {"ζ = 0": [-64, 0, 0, 0, 55, 60, 74, 85, 87, 94, 100, 120, 123, 124, 127, 144, 150, 153, 171, 179, 181, 181, 186, 196, 203, 206, 218, 228, 244, 246, 250, 254, 261, 270, 287, 295, 300, 302, 318, 324, 324, 342, 346, 348, 357, 361, 368, 387, 397, 402, 410, 424, 428, 441, 461, 462, 504, 507, 512, 531, 536, 555, 621, 668, 710, 784], "ζ = 1/2*": [-60, 44, 55, 57, 61, 76, 84, 86, 93, 106, 107, 108, 120, 124, 127, 133, 138, 145, 152, 158, 162, 190, 196, 202, 212, 213, 219, 224, 240, 242, 252, 261, 261, 279, 284, 286, 301, 309, 321, 327, 328, 335, 339, 340, 358, 362, 373, 375, 387, 403, 418, 422, 439, 461, 469, 469, 496, 501, 515, 535, 537, 558, 627, 662, 713, 783], "ζ = 1": [-58, 57, 62, 68, 73, 89, 89, 95, 96, 99, 100, 109, 116, 124, 124, 133, 137, 138, 156, 163, 169, 173, 193, 203, 214, 219, 225, 225, 231, 231, 241, 264, 270, 271, 284, 291, 302, 311, 325, 325, 329, 332, 346, 346, 352, 356, 372, 373, 379, 392, 426, 435, 444, 473, 478, 484, 487, 493, 519, 527, 538, 565, 632, 657, 716, 782]}, "(0, 0, ζ)": {"ζ = 0": [0, 0, 0, 55, 60, 70, 77, 85, 86, 96, 100, 116, 120, 125, 127, 144, 150, 153, 163, 174, 181, 181, 182, 188, 205, 216, 228, 240, 243, 244, 253, 258, 270, 270, 287, 295, 299, 300, 318, 324, 342, 344, 348, 357, 358, 368, 369, 380, 397, 402, 414, 417, 428, 440, 461, 462, 504, 508, 512, 531, 549, 555, 617, 638, 710, 784], "ζ = 1/4*": [33, 40, 58, 63, 67, 73, 90, 91, 96, 102, 106, 115, 121, 127, 136, 143, 150, 153, 157, 166, 176, 181, 182, 192, 203, 219, 220, 235, 241, 245, 254, 267, 269, 278, 291, 293, 300, 306, 319, 322, 329, 337, 345, 353, 362, 371, 374, 376, 396, 396, 411, 418, 428, 431, 471, 471, 498, 504, 511, 524, 565, 568, 608, 624, 728, 778], "ζ = 1/2": [54, 54, 69, 69, 74, 74, 94, 94, 106, 106, 116, 116, 125, 125, 145, 145, 153, 153, 160, 160, 179, 179, 189, 189, 211, 211, 220, 220, 232, 232, 264, 264, 286, 286, 296, 296, 304, 304, 317, 317, 324, 324, 346, 346, 366, 366, 376, 376, 394, 394, 413, 413, 427, 427, 484, 484, 490, 490, 517, 517, 587, 587, 597, 597, 758, 758]}}, "density_of_states": {"bin_width_cm-1": 40, "percent_of_modes": [1, 7, 11, 9, 8, 8, 7, 9, 8, 7, 5, 3, 5, 4, 2, 2, 1, 1, 1, 2], "percent_imaginary": 0.3}, "mean_frequency_cm-1": null, "zero_point_energy_meV_per_atom": null, "vibrational_entropy_J_per_K_mol_atoms": null, "isochoric_heat_capacity_J_per_K_mol_atoms": null}, "structure": {"cell": {"a": 7.774, "b": 11.052, "c": 7.824}, "sites": [["La", "4a", 0.0198, 0, 0], ["La", "8c", 0.2339, 0.2672, 0.7556], ["Nb", "4a", 0.5009, 0, 0], ["O", "4b", 0, 0.1285, 0.25], ["O", "4b", 0, 0.552, 0.25], ["O", "4b", 0, 0.8655, 0.25], ["O", "8c", 0.1779, 0.3772, 0.0333], ["O", "8c", 0.1963, 0.38, 0.478]], "relaxed_in": "r²SCAN", "starting_structure": "a calculated one from the Alexandria database"}, "ground_state": {"method": "r²SCAN", "program": "our DFT code", "energy_above_hull_meV_per_atom": 8, "magnetic_order": "none"}, "notes_on_the_results": {"notes": ["There are imaginary modes at 3 of the 6 wavevectors that were calculated. The lowest calculated mode is 64i cm⁻¹ at Γ. It has 84% of its kinetic energy on Nb, and moves the atoms mostly along c. Nb moves furthest. So the crystal would distort at 0 K, unless zero-point motion prevents it. Heat can make such a structure stable, which harmonic phonons can't show.", "The sums over the modes don't count as values, since they need every mode to be real. With every imaginary mode, which is 0.3% of all, taken as a real one of the same size, the sums over the zone give a mean frequency of 293 cm⁻¹, a zero-point energy of 54.4 meV per atom, and at 298 K an entropy of 24.0 and a heat capacity of 20.6 J/(K·mol of atoms). The lowest gap in the spectrum runs from 669 to 710 cm⁻¹.", "The remaining notes are on the crystal's structure and ground state.", "The crystal lies 8 meV per atom above another structure of this formula, a measured one (COD 1001651) in space group Pnma."]}, "run_times": {"this_property": ["Our DFT code, r²SCAN single point, 39 runs (22 atoms, 32 k-points): 28 to 39 s each on 4 vCPUs (AMD EPYC), summing to 22 min.", "Our DFT code, r²SCAN single point, 119 runs (44 atoms, 16 k-points): 16 to 31 s each on 16 vCPUs (AMD EPYC), summing to 41 min.", "Our DFT code, r²SCAN DFPT permittivity and Born charges with their ground state (22 atoms, 36 k-points, further k-points of its own for the field's response): 33 s on 16 vCPUs (AMD EPYC).", "phonopy, phonon spectrum and thermal properties from given force constants (22 atoms): 4 s on 4 vCPUs (AMD EPYC).", "phonopy, phonon density of states from given force constants (22 atoms): 2 s on 4 vCPUs (AMD EPYC).", "phonopy, phonon dispersion from given force constants (22 atoms): 2 s on 4 vCPUs (AMD EPYC).", "Together these used 13 vCPU-hours."]}}